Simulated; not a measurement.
{"formula": "Ba3Pd2Ge4", "space_group": "C2/m", "property": "plasma frequency and Fermi velocity", "method": {"name": "r²SCAN", "program": "The DFT code and BoltzTraP2 26.3.1", "known_error": "In our tests on 28 metals, its plasma frequencies missed the measured ones by 13% in the median and were mostly too high, most of all in the magnets Fe and FeSn, at 1.7 and 2.6 times the measured."}, "notes": ["BoltzTraP2 interpolated the bands from 1815 irreducible k-points. The sums over the Fermi surface are at 300 K, without spin–orbit coupling. The plasma frequency is Drude's, unscreened. All electrons are taken to have one mean free path λ, which isn't calculated. Correlations that make electrons heavier are left out."], "values": {"plasma_frequency_eV": 3.0, "rms_fermi_velocity_1e5_m_per_s": 4.96, "resistivity_times_mean_free_path_1e-16_ohm_m2": 31.2, "lowest_plasma_frequency_eV": 0.86, "highest_plasma_frequency_eV": 4.02, "resistivity_times_mean_free_path_along_best_axis_1e-16_ohm_m2": 16.8, "resistivity_times_mean_free_path_along_worst_axis_1e-16_ohm_m2": 215}, "structure": {"cell": {"a": 12.677, "b": 4.228, "c": 9.166, "beta": 95.3}, "sites": [["Ba", "2a", 0, 0, 0], ["Ba", "4i", 0.3277, 0, 0.336], ["Pd", "4i", 0.3936, 0, 0.7226], ["Ge", "4i", 0.0491, 0, 0.3865], ["Ge", "4i", 0.2772, 0, 0.9344]], "relaxed_in": "r²SCAN", "starting_structure": "a calculated one from the Alexandria database"}, "ground_state": {"method": "r²SCAN", "program": "dft", "energy_above_hull_meV_per_atom": 40, "magnetic_order": "none"}, "notes_on_the_results": {"notes": ["The plasma frequency is 4.02 eV along b, 3.18 at 19° from [10−1] and 0.86 along [101], with a root mean square of 3.00. On their own k-mesh, these sums have 0.38 states per eV and atom at the Fermi level.", "The resistivity times λ is 16.8 × 10⁻¹⁶ Ω m² along b, 31.3 at 19° from [10−1] and 215 along [101], with a harmonic mean of 31.2."]}, "run_times": {"this_property": ["r²SCAN single point with band energies, 7 runs (9 atoms, 200 k-points): from 12 s (bands at 111 k-points) to 52 s (bands at 1,815 k-points) on 16 vCPUs (AMD EPYC), summing to 2.5 min.", "BoltzTraP2, band interpolation and Boltzmann transport, 4 runs (9 atoms, 5 bands): from 4 s (111 irreducible k-points) to 14 s (1,815 irreducible k-points) on 4 vCPUs (AMD EPYC), summing to 27 s.", "Together these used 42 vCPU-minutes."]}}